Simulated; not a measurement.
{"formula": "NiIrCu", "space_group": "Cmcm", "property": "band gap", "method": {"name": "HSE06, without phonons or spin–orbit coupling", "program": "dft", "known_error": "In our tests HSE06 closed several narrow gaps, of up to 0.3 eV, and an optical one of 0.75 eV. A zero can also be false where the real crystal has a lower symmetry."}, "caution": "The crystal's structure or ground state is in some doubt; see the notes after the results.", "values": {"band_gap_eV": 0.0}, "structure": {"cell": {"a": 2.645, "b": 13.124, "c": 4.218}, "sites": [["Ni", "4c", 0, 0.1098, 0.25], ["Ir", "4c", 0, 0.4399, 0.25], ["Cu", "4c", 0, 0.7706, 0.25]], "relaxed_in": "r²SCAN", "starting_structure": "a calculated one from the Alexandria database"}, "ground_state": {"method": "r²SCAN", "program": "dft", "energy_above_hull_meV_per_atom": 95, "band_gap_eV": 0.0, "band_gap_with_spin_orbit_eV": 0.0, "magnetic_order": "antiferromagnetic", "kind_of_order_is_decided_in_this_method": false}, "notes_on_the_results": {"notes": ["The remaining notes are on the crystal's structure and ground state.", "The magnetic order is undecided, since the lowest states are too close to rank with confidence. DFT often gives a metal weak moments that the real one lacks, so this one's may not be real."]}, "run_times": {"this_property": ["HSE06 single point with band energies (12 atoms, 120 k-points, bands at 11 k-points, spin-polarised): 2.1 min on 16 vCPUs (Intel Xeon).", "HSE06 single point (12 atoms, 120 k-points, spin-polarised): 66 s on 16 vCPUs (Intel Xeon).", "Together these used 52 vCPU-minutes."]}}